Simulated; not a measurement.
{"formula": "Cs2KNiBr6", "space_group": "P-3m1", "property": "electric field gradients and quadrupole couplings", "method": {"name": "r²SCAN+U+rVV10 (U = 2.4 eV on Ni)", "program": "our DFT code", "known_error": "In our tests on 74 crystals, none a known magnet or with a U, 83 quadrupole couplings lay typically 10% from the measured ones, but small ones can be far off, and in four salts with nearly degenerate d orbitals Fe's Mössbauer splittings were mostly 1.6 to 3 times too large."}, "notes": ["The gradients are for atoms at rest. Vzz is the tensor's principal value of largest size. A coupling is the size of eQVzz/h, for the isotope's tabulated quadrupole moment Q (Stone, IAEA, INDC(NDS)-0833, 2021).", "The gradient at Ni is less sure than the known error says. In our repeats of gradients over 0.3 × 10²¹ V/m² that passed our other checks, our DFT code's and VASP's sizes differed by over a quarter at 17 of 48 sites of Ni and 12 of 44 of Ir, against 4% of all others.", "The gradients are those of the magnetic state, whose order, uneven filling of the orbitals or slight distortion can give a site a gradient or an asymmetry that the structure's symmetry forbids. Where it makes a site's atoms differ, the largest is given. An NQR line leaves out the hyperfine field of that order, which would split it.", "The remaining notes are on the crystal's structure and ground state.", "r²SCAN+U+rVV10 can choose the wrong magnetic order, or give one to a crystal that really has none."], "caution": "Some of these results are doubtful; see the notes after them.", "values": {"sites": {"Cs": {"Vzz_1e21_V_per_m2": 6.02, "asymmetry": 0.0, "isotope": "133Cs", "quadrupole_coupling_size_MHz": 0.5, "highest_NQR_line_MHz": 0.107}, "K": {"Vzz_1e21_V_per_m2": -2.29, "asymmetry": 0.0, "isotope": "39K", "quadrupole_coupling_size_MHz": 3.34, "highest_NQR_line_MHz": 1.67}, "Ni": {"Vzz_1e21_V_per_m2": 0.06, "asymmetry": 0.0, "isotope": "61Ni", "quadrupole_coupling_size_MHz": 0.25, "highest_NQR_line_MHz": 0.125}, "Br": {"Vzz_1e21_V_per_m2": 31.9, "asymmetry": 0.02, "Vzz_axis": "towards a neighbouring Ni", "isotope": "79Br", "quadrupole_coupling_size_MHz": 238, "highest_NQR_line_MHz": 119}}}, "structure": {"cell": {"a": 7.401, "c": 7.704}, "sites": [["Cs", "2d", "1/3", "2/3", 0.3118], ["K", "1a", 0, 0, 0], ["Ni", "1b", 0, 0, 0.5], ["Br", "6i", 0.1622, 0.8378, 0.6896]], "relaxed_in": "r²SCAN+U+rVV10 (U = 2.4 eV on Ni)", "starting_structure": "a calculated one from the Alexandria database"}, "ground_state": {"method": "r²SCAN+U+rVV10", "program": "our DFT code", "energy_above_hull_meV_per_atom": 107, "magnetic_order": "ferromagnetic", "kind_of_order_is_decided_in_this_method": false}, "notes_on_the_results": {"notes": ["Among the atoms of Br, Vzz lies along 3 different directions.", "By Löwdin's projections, Br's p orbital along the axis of Vzz holds 1.67 electrons, and the two across it 1.88 each on average. These counts move charge from anions to cations, so they compare only between sites with like neighbours, and to about 0.03 electron. In our tests such counts followed large changes of a gradient, but not always those of about 10%.", "At Cs, K and Ni, a coarser mesh of k-points may change the gradient by up to a quarter, or by 0.04 × 10²¹ V/m² where it is small.", "The remaining notes are on the crystal's structure and ground state.", "The magnetic order is undecided, since the lowest states are too close to rank with confidence.", "The electrons with a U may settle in several states, and this is the lowest that a search found in this cell.", "The crystal comes out as a metal with its U, which suits insulators: a U favours moments, and an order of charges or orbitals that would open a gap can be missed."]}, "run_times": {"this_property": ["Our DFT code, r²SCAN+U+rVV10 single point with electric field gradients, 2 runs (10 atoms, spin-polarised): 81 s (675 k-points) and 1.7 min (1,152 k-points) on 16 vCPUs (Intel Xeon).", "Our DFT code, r²SCAN+U+rVV10 single point (10 atoms, 384 k-points, spin-polarised): 16 s on 16 vCPUs (AMD EPYC).", "Together these used 53 vCPU-minutes."]}}